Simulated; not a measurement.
{"formula": "In(OH)3", "space_group": "R-3", "property": "the gap, split-off energies, and Rashba and valley splittings of an insulator", "method": {"name": "a study of the band edges with spin–orbit coupling, starting from the crystal as relaxed in r²SCAN", "program": "dft", "settings": {"functional": "r2SCAN"}, "run_in": "r²SCAN with spin–orbit coupling", "as_run": ["The DFT code calculated the crystal again in r²SCAN with spin–orbit coupling, self-consistently and with no atom moved."], "in_general": "The DFT code finds the band edges self-consistently with spin–orbit coupling, on the ground state's structure. A Rashba or other linear coefficient is half the slope at which the spins' branches part, from where time reversal joins them. In r²SCAN, split-off energies lie typically 5% under the measurements in Carrier and Wei (arXiv:cond-mat/0403409). One giant Rashba splitting matches Sakano's photoemission (arXiv:1205.3005). The gaps are too narrow. The DFT code gives the levels and spins. Our own scripts take their differences and slopes, and take the crystal field out of a split-off energy by Hopfield's model.", "caveats": ["The real crystal is cubic, with each H in one of two places at random. This is an ordered model of it."]}, "notes": ["The DFT code calculated the crystal again in r²SCAN with spin–orbit coupling, self-consistently and with no atom moved.", "The crystal has an inversion, which with time reversal keeps every level twofold, so no band's spins are split."], "structure": {"cell": {"a": 11.324, "c": 6.859}, "sites": [["In", "3a", 0, 0, 0], ["In", "9e", 0.5, 0, 0], ["O", "18f", 0.0074, 0.1629, 0.1759], ["O", "18f", 0.0528, 0.2732, 0.6037], ["H", "18f", 0.0235, 0.5992, 0.6505], ["H", "18f", 0.0734, 0.8807, 0.7382]], "relaxed_in": "r²SCAN", "starting_structure": "a calculated one from the Materials Project"}, "values": {"band_gap_with_spin–orbit_coupling_in_r²SCAN_in_eV": 3.57, "split-off_energy_of_the_valence_edge_in_r²SCAN_in_eV": null, "spin_splitting_at_the_valence_edge_in_r²SCAN_in_meV": 0, "linear_coefficient_of_the_valence_edge's_spin_splitting_in_r²SCAN_in_eV_Å": 0, "share_of_Rashba's_pattern_in_the_valence_edge's_spins_in_r²SCAN_in_%": 0, "share_of_the_valence_edge's_spins_on_one_axis_in_r²SCAN_in_%": null, "overall_share_of_the_valence_edge's_spins_on_one_axis_in_r²SCAN_in_%": null, "split-off_energy_of_the_conduction_edge_in_r²SCAN_in_eV": null, "spin_splitting_at_the_conduction_edge_in_r²SCAN_in_meV": 0, "linear_coefficient_of_the_conduction_edge's_spin_splitting_in_r²SCAN_in_eV_Å": 0, "share_of_Rashba's_pattern_in_the_conduction_edge's_spins_in_r²SCAN_in_%": 0, "share_of_the_conduction_edge's_spins_on_one_axis_in_r²SCAN_in_%": null, "overall_share_of_the_conduction_edge's_spins_on_one_axis_in_r²SCAN_in_%": null, "valley_splitting_of_the_valence_edge_in_r²SCAN_in_meV": 0}, "notes_on_the_results": {"notes": ["Band gap with the coupling: 3.57 eV, indirect, from the zone-boundary point k = (0, 1, 0.5) to Γ, against 3.57 eV without it. Here k is in the reciprocal axes of the conventional cell.", "Without the coupling, neither edge is a threefold level that lies clear of the other bands, so no split-off energy is given."]}, "run_times": {"this_calculation": ["r²SCAN+SOC single point with band energies (28 atoms, 32 k-points, with a search for the band edges over many further k-points): 10 s on 16 vCPUs (AMD EPYC)."]}}